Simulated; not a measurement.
{"formula": "Na2Pb2Ge2O7", "space_group": "P-3", "property": "effective masses", "method": {"name": "r²SCAN without spin–orbit coupling or phonons, as the bare bands' conductivity masses, averaged over each edge's carriers at 300 K", "program": "The DFT code and BoltzTraP2 26.3.1", "known_error": "In our tests against HSE06 with spin–orbit coupling, r²SCAN's mean masses were 8% off for the electrons of 12 semiconductors and 13% off for the holes of nine, which were mostly too light."}, "notes": ["A carrier's mass is the harmonic mean over directions.", "The distance to the next band is the least at one k-point, among the states within 0.1 eV of the edge.", "Spin–orbit coupling on its heavy atoms can change the masses markedly.", "Coordinates of k are in the reciprocal axes of the conventional cell.", "The remaining notes are on the crystal's structure and ground state.", "The gap in r²SCAN is typically 20 to 30% too narrow, by our tests."], "values": {"electron_mass_mₑ": 0.53, "electron_masses_by_direction_mₑ": {"in the ab plane": 0.44, "along c": 0.9}, "electron_density_of_states_mass_mₑ": 0.86, "effective_density_of_conduction_states_at_300_K_per_cm3": 2e+19, "conduction_bottom_at": "near k = (0.67, −0.33, 0.1)", "distance_to_the_next_conduction_band_eV": 1.99, "hole_mass_mₑ": 2.2, "hole_masses_by_direction_mₑ": {"in the ab plane": 3.1, "along c": 1.4}, "hole_density_of_states_mass_mₑ": 2.3, "effective_density_of_valence_states_at_300_K_per_cm3": 8.8e+19, "valence_top_at": "Γ", "distance_to_the_next_valence_band_eV": 0.78}, "structure": {"cell": {"a": 5.542, "c": 7.459}, "sites": [["Na", "2d", "1/3", "2/3", 0.4461], ["Pb", "2d", "1/3", "2/3", 0.8807], ["Ge", "2c", 0, 0, 0.2418], ["O", "1a", 0, 0, 0], ["O", "6g", 0.0539, 0.3269, 0.6945]], "relaxed_in": "r²SCAN", "starting_structure": "a calculated one, made by putting other elements into a structure from the Materials Project or the Crystallography Open Database and relaxing it with the learned potential PET-OMat"}, "ground_state": {"method": "r²SCAN", "program": "dft", "energy_above_hull_meV_per_atom": 0, "magnetic_order": "none"}, "run_times": {"this_property": ["r²SCAN single point with band energies, 3 runs (13 atoms, 48 k-points): from 7 s (bands at 1 k-point) to 24 s (bands at 65 k-points) on 4 vCPUs (Intel Xeon), summing to 49 s.", "r²SCAN single point with band energies, 4 runs (13 atoms, 48 k-points): from 6 s (bands at 320 k-points) to 14 s (bands at 296 k-points) on 16 vCPUs, summing to 39 s.", "BoltzTraP2, band interpolation and Boltzmann transport (13 atoms, 3 bands, 626 irreducible k-points): 23 s on 4 vCPUs (Intel Xeon).", "Together these used 15 vCPU-minutes."]}}